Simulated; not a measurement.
{"formula": "Ca2Ni4InSi3", "space_group": "P-4m2", "property": "relaxed structure and formation energy", "method": {"name": "r²SCAN", "program": "dft", "known_error": "On alloys and other crystals with few anions or none in our tests, it missed measured formation enthalpies by 0.05 eV per atom and volumes by 1.5% on average. Its competing phases and elements may have used any of our builds. Put on one zero, their energies agreed within 0.13 meV per atom in nine of ten, but about one magnetic run in fifty ended in another state."}, "notes": ["The hull is built from a list of measured and predicted phases of these elements, in the same method. Most of those were relaxed by a learned potential and then loosely by DFT, which in a few left the potential's cell as it was.", "In our tests the cohesive energies of 22 transition metals missed by 0.4 eV per atom on average, and a compound carries its elements' errors in proportion.", "The states at the Fermi level are averaged over about 0.1 eV.", "A label such as Ni1 counts that element's sites, in the structure's order.", "Our list of phases has no other structure of this formula, so none was compared."], "values": {"formation_energy_eV_per_atom": -0.513, "energy_above_hull_meV_per_atom": 108, "cohesive_energy_eV_per_atom": 4.43, "band_gap_eV": 0.0, "states_at_fermi_level_per_eV_per_atom": 0.58, "unenhanced_sommerfeld_coefficient_mJ_per_K2_per_mol_of_atoms": 1.37, "density_g_per_cm3": 5.31, "volume_Å3_per_atom": 16.08, "magnetic_order": "none", "dimensions_of_bonding": 3, "is_polar": false, "nearest_neighbours_Å": {"Ni–Si": 2.28, "Ni–In": 2.5, "Ca–Ni": 3.08}, "neighbours": {"Ca": "8 Ni at 3.08 Å, 6 Si (4 at 3.12 and 2 at 3.25 Å) and 2 In at 3.25 Å [1 more Si at 3.41 Å]", "Ni1 and Ni2": "4 Si at 2.32 Å, 4 Ni at 2.88 Å and 4 Ca at 3.08 Å", "Ni3": "3 Si (1 at 2.28 and 2 at 2.50 Å), 2 In at 2.50 Å and 4 Ca at 3.08 Å", "In": "4 Ni at 2.50 Å, 4 Si at 2.88 Å and 4 Ca at 3.25 Å [distorted cuboctahedron]", "Si1": "4 Ni at 2.50 Å, 4 In at 2.88 Å and 4 Ca at 3.25 Å [distorted cuboctahedron]", "Si2": "5 Ni (1 at 2.28 and 4 at 2.32 Å) and 4 Ca at 3.12 Å [1 more Ca at 3.41 Å]"}, "shortest_distances_of_other_pairs_Å": {"Si–Si": 3.64}, "lowest_mixture_of_other_formulas": [{"formula": "CaNi3Si2", "space_group": "Imma", "share_of_atoms": 0.6, "formation_energy_eV_per_atom": -0.614, "structure_is_from": "our own calculations"}, {"formula": "CaNi2Si2", "space_group": "I4/mmm", "share_of_atoms": 0.25, "formation_energy_eV_per_atom": -0.653, "structure_is_from": "the Materials Project"}, {"formula": "CaIn2", "space_group": "P6_3/mmc", "share_of_atoms": 0.15, "formation_energy_eV_per_atom": -0.594, "structure_is_from": "the Materials Project"}], "energy_above_that_mixture_meV_per_atom": 108}, "structure": {"cell": {"a": 4.077, "c": 9.671}, "sites": [["Ca", "2g", 0, 0.5, 0.2386], ["Ni", "1a", 0, 0, 0], ["Ni", "1b", 0.5, 0.5, 0], ["Ni", "2g", 0, 0.5, 0.6499], ["In", "1c", 0.5, 0.5, 0.5], ["Si", "1d", 0, 0, 0.5], ["Si", "2g", 0, 0.5, 0.8855]], "relaxed_in": "r²SCAN", "before_relaxation": {"source": "a guess, made by putting other elements into a known structure and scaling its cell", "space_group": "P-4m2", "cell": {"a": 4.062, "c": 10.006}, "sites": [["Ca", "2g", 0, 0.5, 0.2495], ["Ni", "1a", 0, 0, 0], ["Ni", "1b", 0.5, 0.5, 0], ["Ni", "2g", 0, 0.5, 0.6354], ["In", "1c", 0.5, 0.5, 0.5], ["Si", "1d", 0, 0, 0.5], ["Si", "2g", 0, 0.5, 0.869]]}}, "notes_on_the_results": {"notes": ["DFT reaches this structure both by itself and after a learned potential has taken the relaxation's first steps. No distortion of lower symmetry was looked for, except any that an order of spins or orbitals brings, so the crystal may be unstable against one.", "The formation energy is relative to fcc Ca, ferromagnetic fcc Ni, tetragonal In and diamond Si.", "No lower state came from starting with parallel or opposed spins."]}, "run_times": {"relaxation_and_ground_state": ["The learned potential PET-OMat, first guess at the structure, which DFT may not use (10 atoms): 12 s on 4 vCPUs (AMD EPYC).", "r²SCAN single point, 13 runs: from 12 s (10 atoms, 196 k-points, light settings) to 36 s (20 atoms, 98 k-points, spin-polarised, light settings) on 4 vCPUs (AMD EPYC), summing to 4.4 min.", "r²SCAN single point (20 atoms, 108 k-points, spin-polarised, light settings): 16 s on 16 vCPUs (AMD EPYC).", "r²SCAN relaxation, 2 runs (10 atoms, 5 steps): 13 s (256 k-points) and 21 s (576 k-points) on 16 vCPUs (AMD EPYC).", "r²SCAN relaxation (10 atoms, 100 k-points, 5 steps): 15 s on 4 vCPUs (AMD EPYC).", "r²SCAN single point with band energies (10 atoms, 294 k-points, bands at 148 k-points): 13 s on 16 vCPUs (AMD EPYC).", "Together these used 36 vCPU-minutes."]}}